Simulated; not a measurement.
{"formula": "Zr2Rh5Sn", "space_group": "Pbam", "property": "Mössbauer parameters", "of": {"nucleus": "119Sn"}, "method": {"name": "r²SCAN", "program": "dft", "known_error": "In our tests its isomer shifts missed 27 measured ones by 0.12 mm/s on average, and its splittings were typically a quarter off, and too large for tin(II)."}, "notes": ["The parameters are for atoms at rest. Velocities are for the γ ray of 23.87 keV. The splitting has the sign of eQVzz, for the excited level's tabulated quadrupole moment Q of −132 mb (Stone, IAEA, INDC(NDS)-0833, 2021).", "The isomer shift is against CaSnO₃ or SnO₂, from the density at the nucleus by a straight line that is fitted to the measured shifts of 27 sites. How well it ranks similar crystals hasn't been tested.", "Spin–orbit coupling is left out, which can move the gradients at and beside Sn. In our tests it moved some heavy elements' by next to nothing, and Bi's in Bi₂Se₃ by over half."], "values": {"sites": {"Sn": {"isomer_shift_mm_per_s": 1.33, "quadrupole_splitting_mm_per_s": -0.48, "Vzz_1e21_V_per_m2": 5.3, "asymmetry": 0.75, "Vzz_axis": "at 73° to its shortest bond (to Rh)"}}}, "structure": {"cell": {"a": 5.605, "b": 11.075, "c": 4.119}, "sites": [["Zr", "4g", 0.184, 0.1416, 0], ["Rh", "2b", 0, 0, 0.5], ["Rh", "4g", 0.2059, 0.3851, 0], ["Rh", "4h", 0.0584, 0.7483, 0.5], ["Sn", "2d", 0, 0.5, 0.5]], "relaxed_in": "r²SCAN", "starting_structure": "a calculated one from the Alexandria database"}, "ground_state": {"method": "r²SCAN", "program": "dft", "energy_above_hull_meV_per_atom": 0, "magnetic_order": "none"}, "notes_on_the_results": {"notes": ["By Löwdin's projections, Sn's valence shell holds 1.26 s and 2.91 p electrons, of which the p orbital along the axis of Vzz holds 0.95 electrons, and the two across it 0.98 each on average. These counts move charge from anions to cations, so they compare only between sites with like neighbours, and to about 0.03 electron. In our tests an imbalance of under 0.2 electron followed the gradient poorly. In a few test crystals an s electron was worth about +3.6 mm/s of shift, and a p electron −0.4."]}, "run_times": {"this_property": ["r²SCAN single point with electric field gradients, 2 runs (16 atoms): 29 s (378 k-points) and 48 s (704 k-points) on 16 vCPUs (Intel Xeon).", "r²SCAN single point (16 atoms, 378 k-points): 40 s on 16 vCPUs (Intel Xeon).", "Together these used 31 vCPU-minutes."]}}